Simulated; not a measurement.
{"formula": "WCrB", "space_group": "Pmma", "property": "Bader charges", "method": {"name": "r²SCAN, with Bader's analysis of the density", "program": "our DFT code", "known_error": "In our tests on over 100 crystals, our DFT code's and VASP's mean charges of an element differed by 0.01 e in the median, and by about 0.3 e at most, in perchlorates, where our DFT code's match a calculation with all the electrons."}, "notes": ["Sites are numbered by element in the order of the structure's list, and are given only where an element's atoms differ by 0.05 e or more.", "A Bader charge is not an oxidation state: in a salt it's usually smaller, and in an alloy it also counts how the atoms share the space.", "Our own script averages the atoms' charges, and gives any maximum of the density on a bond between two like atoms of a non-metal or metalloid to those atoms.", "Electrons between the atoms, as in an electride, count as an atom's unless the density has a maximum there.", "The values leave out spin–orbit coupling.", "The remaining notes are on the crystal's structure and ground state.", "r²SCAN puts the magnetic metals Cr, Fe and Co too low in energy beside many of their compounds, so one that has been made can seem unstable, most of all where that element is among its competing phases.", "r²SCAN can give a metal moments that are too large, or that the real one lacks, and can choose the wrong order."], "caution": "The crystal's structure or ground state is in some doubt; see the notes after the results.", "structure": {"cell": {"a": 10.388, "b": 3.05, "c": 6.081}, "sites": [["W", "2e", 0.25, 0, 0.1516], ["W", "4i", 0.048, 0, 0.7689], ["Cr", "2f", 0.25, 0.5, 0.8023], ["Cr", "4j", 0.1222, 0.5, 0.4298], ["B", "2e", 0.25, 0, 0.5554], ["B", "4j", 0.0888, 0.5, 0.0548]], "relaxed_in": "r²SCAN", "starting_structure": "a calculated one from the Alexandria database"}, "values": {"mean_charges_e": {"W": 0.59, "Cr": 0.52, "B": -1.11}, "charges_of_unlike_sites_e": {"W1": 0.68, "W2": 0.55, "Cr1": 0.55, "Cr2": 0.5, "B1": -1.21, "B2": -1.06}, "mean_basin_volumes_Å3": {"W": 13.7, "Cr": 9.5, "B": 9.0}}, "ground_state": {"method": "r²SCAN", "program": "our DFT code", "energy_above_hull_meV_per_atom": 29, "magnetic_order": "ferromagnetic", "kind_of_order_is_decided_in_this_method": false}, "notes_on_the_results": {"notes": ["The remaining notes are on the crystal's structure and ground state.", "Another structure of this formula, one from Alexandria in space group Pnma, lies 13 meV per atom below the crystal.", "The magnetic order is undecided, since the lowest states are too close to rank with confidence."]}, "run_times": {"this_property": ["Our DFT code, r²SCAN single point with Bader charges (18 atoms, 432 k-points, spin-polarised): 99 s on 16 vCPUs (Intel Xeon)."]}}